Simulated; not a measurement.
{"formula": "CuPtO2", "space_group": "Pmmm", "property": "band gap", "method": {"name": "HSE06, without phonons or spin–orbit coupling", "program": "dft", "known_error": "In our tests HSE06 left no gap in two magnets that are measured to have one of about 1 eV or more."}, "notes": ["The calculation keeps the crystal's symmetry, so it could miss a gap that needs orbitals or charges to order, or atoms to pair.", "The remaining notes are on the crystal's structure and ground state.", "r²SCAN binds monovalent Cu in oxides too weakly against divalent Cu and the metal, by about 0.1 eV for each Cu atom in our test against measurement. So it makes Cu₂O unstable against CuO and Cu, though the real one is stable.", "Without a U, r²SCAN can turn an insulating oxide or halide with moments into a metal.", "r²SCAN can give a metal moments that are too large, or that the real one lacks, and can choose the wrong order."], "caution": "The crystal's structure or ground state is in some doubt; see the notes after the results.", "structure": {"cell": {"a": 2.933, "b": 3.09, "c": 5.248}, "sites": [["Cu", "1a", 0, 0, 0], ["Pt", "1h", 0.5, 0.5, 0.5], ["O", "2s", 0.5, 0, 0.248]], "relaxed_in": "r²SCAN", "starting_structure": "a calculated one from the Alexandria database"}, "values": {"band_gap_eV": 0.0, "sizes_of_the_largest_moments_within_atomic_spheres_μB": {"Cu": 0.64}}, "ground_state": {"method": "r²SCAN", "program": "dft", "energy_above_hull_meV_per_atom": 62, "band_gap_eV": 0.0, "band_gap_with_spin_orbit_eV": 0.0, "magnetic_order": "antiferromagnetic"}, "notes_on_the_results": {"notes": ["The remaining notes are on the crystal's structure and ground state.", "The crystal lies 62 meV per atom above another structure of this formula, one from the Materials Project in space group Pmna."]}, "run_times": {"this_property": ["HSE06 single point with band energies, 2 runs (8 atoms, 189 k-points, bands at 11 k-points, spin-polarised): 47 s to 2.0 min each on 16 vCPUs (Intel Xeon).", "PBEsol+U single point, 2 runs (8 atoms, 32 k-points, spin-polarised): 5 to 7 s each on 4 vCPUs (Intel Xeon).", "PBEsol+U search for the lowest filling of the orbitals (8 atoms, 32 k-points, spin-polarised, light settings): 10 s on 4 vCPUs (Intel Xeon).", "Together these used 45 vCPU-minutes."]}}